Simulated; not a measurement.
{"formula": "C10H6Cd2Cl4CuN4O4", "space_group": "C2/c", "property": "magnetic ground state among collinear orders", "method": {"name": "r²SCAN+rVV10", "program": "dft", "known_error": "On insulators without a U in our tests, it told rightly whether a magnet has a net moment or is an antiferromagnet in 124 of 135, missed measured ordered moments by 0.4 μB on average, and gave an order to 9 of 22 that really have none. Its competing phases and elements may have used any of our builds. Put on one zero, their energies agreed within 0.13 meV per atom in nine of ten, but about one magnetic run in fifty ended in another state."}, "notes": ["The moments are spins alone, and a site's is that within a sphere whose radius is about 0.4 of its atom's shortest bond.", "A label such as O2 counts that element's sites, in the structure's order.", "r²SCAN binds monovalent Cu in oxides too weakly against divalent Cu and the metal, by about 0.1 eV for each Cu atom in our test against measurement. So it makes Cu₂O unstable against CuO and Cu, though the real one is stable. r²SCAN binds monovalent Cu in halides too weakly against divalent Cu and the metal, by 0.3 to 0.5 eV for each Cu atom in our tests against measurement. So it makes the real CuCl, CuBr and CuI unstable, and halides with less Cu too stable.", "Without a U, the gap in r²SCAN+rVV10 of a compound with moments on an open d shell can be several times too narrow."], "caution": "Some of these results are doubtful; see the notes after them.", "structure": {"cell": {"a": 14.924, "b": 9.042, "c": 13.429, "beta": 101.28}, "sites": [["Cu", "4c", 0.25, 0.25, 0], ["Cd", "8f", 0.0544, 0.087, 0.6344], ["C", "8f", 0.1077, 0.3367, 0.467], ["C", "8f", 0.1429, 0.4704, 0.4396], ["C", "8f", 0.1775, 0.3733, 0.6329], ["C", "8f", 0.2123, 0.4942, 0.1063], ["C", "8f", 0.2296, 0.1061, 0.8188], ["O", "8f", 0.203, 0.0622, 0.7301], ["O", "8f", 0.213, 0.2315, 0.8535], ["N", "8f", 0.1246, 0.2897, 0.5631], ["N", "8f", 0.194, 0.4461, 0.0102], ["H", "8f", 0.065, 0.2676, 0.4108], ["H", "8f", 0.1289, 0.488, 0.8625], ["H", "8f", 0.1912, 0.3363, 0.7112], ["Cl", "4e", 0, 0.1095, 0.25], ["Cl", "4e", 0, 0.7119, 0.25], ["Cl", "8f", 0.0909, 0.1171, 0.0116]], "relaxed_in": "r²SCAN+rVV10", "starting_structure": "a measured one from the Crystallography Open Database"}, "values": {"magnetic_order": "antiferromagnetic", "kind_of_order_is_decided_in_this_method": false, "net_moment_μB_per_formula_unit": 0.0, "site_moments_μB": {"Cu": [0.68, -0.68], "O2": [0.06, -0.06], "N2": [0.05, -0.05]}, "list_of_orders": [{"order": "spins opposed in all of the Cu–Cu pairs at 8.09 Å and all at 8.72 Å", "energy_meV_per_magnetic_atom": -0.2}, {"order": "the ground state's order (spins opposed in all of the Cu–Cu pairs at 8.09 Å and none at 8.72 Å)", "energy_meV_per_magnetic_atom": -0.2}, {"order": "spins opposed in half of the Cu–Cu pairs at 8.09 Å and all at 8.72 Å", "energy_meV_per_magnetic_atom": -0.1}, {"order": "spins opposed in half of the Cu–Cu pairs at 8.09 Å and none at 8.72 Å", "energy_meV_per_magnetic_atom": -0.1}, {"order": "parallel spins", "energy_meV_per_magnetic_atom": 0}]}, "ground_state": {"method": "r²SCAN+rVV10", "program": "dft", "energy_above_hull_meV_per_atom": 202}, "notes_on_the_results": {"notes": ["By their coarse meshes of k-points, the list's energies can be several meV off.", "The magnetic order is undecided, since the lowest states are too close to rank with confidence. One of them has a net moment of 1.0 μB per formula unit, and the values are for another. Spins are opposed in all of the Cu–Cu pairs at 8.09 Å and in none at 8.72 Å. The spins form alternating (001) layers, 6.6 Å apart. With its spins parallel, the net moment is 1.00 μB per formula unit, which counts the spin outside the spheres too. The spins lie 8.1 Å or more apart and hardly couple, so they would be paramagnetic at all but the lowest temperatures.", "This is the lowest state found from seven collinear starts. The list's distances and energies, per Cu, are from rougher runs with fewer k-points, on the structure relaxed from parallel spins. With the full k-points, and relaxed only where that promised a gain, this state lies 0.2 meV per Cu below parallel spins. Relaxing this order promised next to no gain, so its structure is the one to which the parallel start relaxed. In the rougher runs, an opposed order at −0.2 meV per Cu has a gap in r²SCAN+rVV10 that is 0.16 eV wider than parallel spins'. The list leaves out further states, from 0.0 up."]}}